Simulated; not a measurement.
{"formula": "CaCd2Sb2", "space_group": "P-3m1", "property": "Bader charges", "method": {"name": "r²SCAN+rVV10, with Bader's analysis of the density", "program": "our DFT code", "known_error": "In our tests on over 100 crystals, our DFT code's and VASP's mean charges of an element differed by 0.01 e in the median, and by about 0.3 e at most, in perchlorates, where our DFT code's match a calculation with all the electrons."}, "notes": ["A Bader charge is not an oxidation state: in a salt it's usually smaller, and in an alloy it also counts how the atoms share the space.", "Our own script averages the atoms' charges, and gives any maximum of the density on a bond between two like atoms of a non-metal or metalloid to those atoms.", "The values leave out spin–orbit coupling.", "The remaining notes are on the crystal's structure and ground state.", "Without spin–orbit coupling, a narrow gap in r²SCAN+rVV10 of a compound of Sb, Te, Hg or Tl can be too wide as well as too narrow.", "With spin–orbit coupling a gap in r²SCAN+rVV10 is usually too narrow, so it needn't be nearer the real one than the gap without."], "structure": {"cell": {"a": 4.656, "c": 7.568}, "sites": [["Ca", "1a", 0, 0, 0], ["Cd", "2d", "1/3", "2/3", 0.3706], ["Sb", "2d", "1/3", "2/3", 0.7633]], "relaxed_in": "r²SCAN+rVV10", "starting_structure": "a measured one from the Crystallography Open Database"}, "values": {"mean_charges_e": {"Ca": 1.43, "Cd": 0.36, "Sb": -1.08}, "mean_basin_volumes_Å3": {"Ca": 15.3, "Cd": 23.5, "Sb": 39.8}}, "ground_state": {"method": "r²SCAN+rVV10", "program": "our DFT code", "energy_above_hull_meV_per_atom": 0, "magnetic_order": "none"}, "run_times": {"this_property": ["Our DFT code, r²SCAN+rVV10 single point with Bader charges (5 atoms, 320 k-points): 8 s on 4 vCPUs (AMD EPYC)."]}}